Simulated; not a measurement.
{"formula": "Li4NiFeO6", "space_group": "C2", "property": "band gap", "method": {"name": "HSE06, without phonons or spin–orbit coupling", "program": "dft", "known_error": "In our tests on 44 magnetic insulators of 3d metals, HSE06 missed the measured gap, mostly an edge of absorption, by 0.7 eV on average, and was usually too wide."}, "notes": ["Whether the gap is direct is judged in the zone of the magnetic cell, which is twice as large as the crystal's primitive cell and folds its bands.", "If this gap lies between the filled and the empty d levels of Ni, HSE06 may overstate it, since in pyrite it sets such levels over 1 eV farther apart than GW does (Zhang and Jiang, 2021, Front. Chem. 9, 747972).", "Excitations within a partly filled d shell can absorb light far below this gap.", "The remaining notes are on the crystal's structure and ground state.", "r²SCAN+U can choose the wrong magnetic order, or give one to a crystal that really has none."], "structure": {"cell": {"a": 4.87, "b": 8.421, "c": 4.958, "beta": 109.47}, "sites": [["Li", "2a", 0, 0, 0], ["Li", "2a", 0, 0.3244, 0], ["Li", "2a", 0, 0.6658, 0], ["Li", "2b", 0, 0.1613, 0.5], ["Ni", "2b", 0, 0.8303, 0.5], ["Fe", "2b", 0, 0.4952, 0.5], ["O", "4c", 0.2174, 0.6633, 0.7249], ["O", "4c", 0.2482, 0.4824, 0.2756], ["O", "4c", 0.246, 0.8419, 0.2793]], "relaxed_in": "r²SCAN+U (U = 2.4 eV on Ni and 2.5 eV on Fe)", "starting_structure": "a calculated one from the Open Quantum Materials Database"}, "values": {"band_gap_eV": 2.66, "gap_type": "indirect", "least_direct_gap_eV": 2.72, "sizes_of_the_largest_moments_within_atomic_spheres_μB": {"Fe": 1.82}}, "ground_state": {"method": "r²SCAN+U", "program": "dft", "energy_above_hull_meV_per_atom": 14, "band_gap_eV": 1.44, "magnetic_order": "antiferromagnetic"}, "run_times": {"this_property": ["HSE06 single point with band energies (24 atoms, 45 k-points, bands at 10 k-points, spin-polarised): 74 s on 16 vCPUs (Intel Xeon)."]}}